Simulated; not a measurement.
{"formula": "CeB4", "space_group": "P4/mbm", "property": "phonon-limited electrical resistivity", "method": {"name": "An attempt at harmonic phonons and their coupling to each spin's electrons by linear response in PBEsol, without spin–orbit coupling", "program": "dft", "known_error": "It leaves out magnons and disorder of the spins, and in our tests it gave 0.24 to 0.79 times the measured resistivities of seven magnets that are ordered at 300 K, and Fe's current a polarisation of 21%, against 77% measured in a film (arXiv:2412.20531), but no crystal in those tests has f electrons among its bands."}, "notes": ["It's in PBEsol since we don't run r²SCAN's linear response on magnets.", "The remaining notes are on the crystal's structure and ground state.", "r²SCAN leaves the 4f electron of trivalent Ce at the Fermi level, which can make an insulator a metal. A partly filled 4f shell has several states in r²SCAN, and a calculation can end in one that is up to 0.1 eV per atom above the lowest."], "caution": "The crystal's structure or ground state is in some doubt; see the notes after the results.", "structure": {"cell": {"a": 7.178, "c": 4.076}, "sites": [["Ce", "4g", 0.1866, 0.6866, 0], ["B", "4e", 0, 0, 0.2021], ["B", "4h", 0.4116, 0.9116, 0.5], ["B", "8j", 0.0386, 0.1756, 0.5]], "relaxed_in": "r²SCAN", "starting_structure": "a measured one from the Crystallography Open Database"}, "values": {"resistivity_300K_microohm_cm": null}, "ground_state": {"method": "r²SCAN", "program": "dft", "energy_above_hull_meV_per_atom": 0, "magnetic_order": "ferromagnetic", "kind_of_order_is_decided_in_this_method": false}, "notes_on_the_results": {"notes": ["No value is given. PBEsol loses its moments, so the response would be of another state than the ground state's. Either state may be the real one. PBEsol treats the f electrons of Ce as ordinary band electrons, which is wrong where they are nearly localised.", "The remaining notes are on the crystal's structure and ground state.", "The magnetic order is undecided, since the lowest states are too close to rank with confidence. DFT often gives a metal weak moments that the real one lacks, so this one's may not be real."]}, "run_times": {"this_property": ["PBEsol single point, 2 runs (20 atoms): 13 s (48 k-points, spin-polarised) and 23 s (400 k-points) on 4 vCPUs (Intel Xeon).", "PBEsol single point (20 atoms, 400 k-points, spin-polarised): 17 s on 16 vCPUs (Intel Xeon).", "PBEsol relaxation (20 atoms, 180 k-points, spin-polarised, 6 steps): 10 s on 16 vCPUs (Intel Xeon).", "Together these used 9.6 vCPU-minutes."]}}